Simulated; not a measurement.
{"formula": "Ba3SrSb2O9", "space_group": "P-3m1", "property": "elastic stiffness", "method": {"name": "r²SCAN, from the stresses under strains of about 1% with the atoms relaxed, at 0 K", "program": "dft", "known_error": "In our tests of r²SCAN on semiconductors and insulators without moments, the bulk modulus was typically 6% from the measured one (167 crystals), and the shear modulus 4%, mostly too high (57)."}, "notes": ["The constants are the independent ones, in Voigt's notation, with x along a and y in the plane of a and b.", "The first three moduli are a polycrystal's, as Hill's means of Reuss's and Voigt's bounds, and they give the sound speeds and the Debye temperature. The hydrostatic bulk modulus is a single crystal's, in the limit of zero pressure. The minimum conductivity is Cahill's estimate of what vibrations alone would carry in the same solid fully disordered, at high temperature, and isn't the crystal's.", "An elastically stable crystal can still have unstable vibrations.", "The values leave out spin–orbit coupling.", "The remaining notes are on the crystal's structure and ground state.", "The gap in r²SCAN is typically 20 to 30% too narrow, by our tests."], "caution": "The crystal's structure or ground state is in some doubt; see the notes after the results.", "values": {"bulk_modulus_GPa": 114, "shear_modulus_GPa": 67.0, "young_modulus_GPa": 168, "poisson_ratio": 0.26, "elastically_stable": true, "elastic_constants_GPa": {"C11": 208, "C12": 71.6, "C13": 76.6, "C33": 168, "C44": 77.1, "C14": -12.3}, "density_g_per_cm3": 6.41, "hydrostatic_bulk_modulus_GPa": 114, "bulk_modulus_bounds_GPa": [114, 115], "shear_modulus_bounds_GPa": [65.5, 68.5], "universal_anisotropy_index": 0.24, "bulk_over_shear_modulus": 1.71, "young_moduli_along_x_y_z_GPa": [163, 163, 126], "linear_compressibilities_along_x_y_z_per_TPa": [2.59, 2.59, 3.6], "longitudinal_sound_speed_km_per_s": 5.64, "transverse_sound_speed_km_per_s": 3.23, "mean_sound_speed_km_per_s": 3.59, "debye_temperature_K": 431, "minimum_lattice_thermal_conductivity_W_per_m_K": 1.1}, "structure": {"cell": {"a": 5.961, "c": 7.471}, "sites": [["Ba", "1a", 0, 0, 0], ["Ba", "2d", "1/3", "2/3", 0.3303], ["Sr", "1b", 0, 0, 0.5], ["Sb", "2d", "1/3", "2/3", 0.8395], ["O", "3e", 0.5, 0, 0], ["O", "6i", 0.1775, 0.8225, 0.6974]], "relaxed_in": "r²SCAN", "starting_structure": "a calculated one from the Alexandria database"}, "ground_state": {"method": "r²SCAN", "program": "dft", "energy_above_hull_meV_per_atom": 24, "magnetic_order": "none"}, "notes_on_the_results": {"notes": ["The remaining notes are on the crystal's structure and ground state.", "The crystal lies 24 meV per atom above another structure of this formula, a measured one (COD 2104083) in space group P-1."]}, "run_times": {"this_property": ["r²SCAN relaxation in a fixed cell for the elastic constants, 5 runs (15 atoms, 100 k-points): from 6 s (1 step) to 16 s (4 steps) on 16 vCPUs (AMD EPYC), summing to 62 s."]}}